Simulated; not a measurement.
{"formula": "Y4GeTe3", "space_group": "I4/mmm", "property": "Bader charges", "method": {"name": "r²SCAN+rVV10, with Bader's analysis of the density", "program": "our DFT code", "known_error": "In our tests on over 100 crystals, our DFT code's and VASP's mean charges of an element differed by 0.01 e in the median, and by about 0.3 e at most, in perchlorates, where our DFT code's match a calculation with all the electrons."}, "notes": ["Sites are numbered by element in the order of the structure's list, and are given only where an element's atoms differ by 0.05 e or more.", "A Bader charge is not an oxidation state: in a salt it's usually smaller, and in an alloy it also counts how the atoms share the space.", "Our own script averages the atoms' charges, and gives any maximum of the density on a bond between two like atoms of a non-metal or metalloid to those atoms.", "Electrons between the atoms, as in an electride, count as an atom's unless the density has a maximum there.", "The values leave out spin–orbit coupling."], "caution": "The crystal's structure or ground state is in some doubt; see the notes after the results.", "values": {"mean_charges_e": {"Y": 1.68, "Ge": -2.12, "Te": -1.53}, "charges_of_unlike_sites_e": {"Te1": -1.49, "Te2": -1.55}, "mean_basin_volumes_Å3": {"Y": 17.0, "Ge": 37.6, "Te": 40.0}}, "structure": {"cell": {"a": 6.068, "c": 12.243}, "sites": [["Y", "4c", 0, 0.5, 0], ["Y", "4e", 0, 0, 0.2308], ["Ge", "2a", 0, 0, 0], ["Te", "2b", 0, 0, 0.5], ["Te", "4d", 0, 0.5, 0.25]], "relaxed_in": "r²SCAN+rVV10", "starting_structure": "a calculated one from the Alexandria database"}, "ground_state": {"method": "r²SCAN+rVV10", "program": "our DFT code", "energy_above_hull_meV_per_atom": 35, "magnetic_order": "none"}, "notes_on_the_results": {"notes": ["The remaining notes are on the crystal's structure and ground state.", "Another structure of this formula, one from Alexandria in space group Cmmm, lies 32 meV per atom below the crystal."]}, "run_times": {"this_property": ["Our DFT code, r²SCAN+rVV10 single point with Bader charges (8 atoms, 392 k-points): 20 s on 4 vCPUs (AMD EPYC)."]}}